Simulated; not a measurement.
{"formula": "C6H13N15O5", "space_group": "P-1", "property": "orbital make-up of the electronic states", "method": {"name": "r²SCAN+rVV10, with Löwdin's projections of the states", "program": "our DFT code", "known_error": "In our tests on 61 crystals, our DFT code and VASP agreed within 0.05 eV on a centre and 1 point on a share nine times in ten, but another choice of orbitals often changes a share by 10 to 60% of itself, and typically moves a centre by 0.1 eV, or by 0.3 for an early metal's d and 0.7 for a metal's p."}, "notes": ["Our DFT code projects the states on free atoms' orbitals, made orthogonal by Löwdin's method, and our own script averages over energy, so counts and shares are approximate.", "A shell's centre is the mean energy of the middle 80% of its filled states, over all its element's atoms, and its marks are the means around their 10% and 90% points. Its count includes its share of the bonds, so a formally empty shell has one too.", "Energies are from the valence-band top, and states are counted down to −12 eV. A shell may have gaps between its marks, so its centre is a mean and needn't be a level. Weight in a distant band can pull a mark far out, and the centre too.", "The shares of the highest filled and the lowest empty state are means over any states that are degenerate with them. Those within 0.3 eV can differ, since a flatter band nearby can outweigh that state.", "The rest of the states lies in shells that aren't named, such as most elements' outer s, or in no orbital, as between the atoms.", "The remaining notes are on the crystal's structure and ground state.", "In a crystal of molecules, the gap in r²SCAN+rVV10 was typically 35 to 45% narrower than by G₀W₀ in our tests."], "caution": "Some of these results are doubtful; see the notes after them.", "structure": {"cell": {"a": 8.066, "b": 8.427, "c": 11.184, "alpha": 102.68, "beta": 96.73, "gamma": 108.98}, "sites": [["C", "2i", 0.008, 0.2085, 0.2312], ["C", "2i", 0.0661, 0.5495, 0.7028], ["C", "2i", 0.0714, 0.7446, 0.8846], ["C", "2i", 0.2487, 0.0194, 0.8807], ["C", "2i", 0.3369, 0.7964, 0.4599], ["C", "2i", 0.4667, 0.7017, 0.6245], ["H", "2i", 0.0178, 0.2878, 0.0512], ["H", "2i", 0.0475, 0.3566, 0.4273], ["H", "2i", 0.0863, 0.0457, 0.7371], ["H", "2i", 0.1397, 0.2002, 0.2318], ["H", "2i", 0.1676, 0.5274, 0.8768], ["H", "2i", 0.2468, 0.9945, 0.5098], ["H", "2i", 0.2578, 0.6102, 0.0997], ["H", "2i", 0.2853, 0.9291, 0.0362], ["H", "2i", 0.3339, 0.4643, 0.0989], ["H", "2i", 0.3411, 0.9293, 0.6336], ["H", "2i", 0.3786, 0.261, 0.8672], ["H", "2i", 0.4315, 0.595, 0.4344], ["H", "2i", 0.4549, 0.2111, 1.0037], ["O", "2i", 0.1753, 0.9616, 0.3346], ["O", "2i", 0.1758, 0.2123, 0.5529], ["O", "2i", 0.1915, 0.799, 0.1606], ["O", "2i", 0.1982, 0.3156, 0.7529], ["O", "2i", 0.2789, 0.5161, 0.0431], ["N", "2i", 0.0124, 0.3473, 0.3345], ["N", "2i", 0.0842, 0.4267, 0.611], ["N", "2i", 0.1123, 0.5921, 0.8272], ["N", "2i", 0.1233, 0.9604, 0.775], ["N", "2i", 0.1563, 0.3161, 0.6422], ["N", "2i", 0.222, 0.8436, 0.2777], ["N", "2i", 0.2278, 0.8996, 0.9447], ["N", "2i", 0.3032, 0.7569, 0.3325], ["N", "2i", 0.3053, 0.9174, 0.5407], ["N", "2i", 0.3779, 0.1731, 0.9159], ["N", "2i", 0.4132, 0.6926, 0.5012], ["N", "2i", 0.4311, 0.3614, 0.2169], ["N", "2i", 0.4604, 0.8195, 0.7239], ["N", "2i", 0.4676, 0.4127, 0.3422], ["N", "2i", 0.4731, 0.2243, 0.1781]], "relaxed_in": "r²SCAN+rVV10", "starting_structure": "a measured one from the Crystallography Open Database"}, "values": {"filled_shells": {"C 2p": {"electrons_per_atom": 2.1, "centre_eV": -6.54, "lower_mark_eV": -10.5, "upper_mark_eV": -3.2}, "H 1s": {"electrons_per_atom": 0.5, "centre_eV": -7.55, "lower_mark_eV": -10.8, "upper_mark_eV": -4.0}, "O 2p": {"electrons_per_atom": 4.6, "centre_eV": -3.3, "lower_mark_eV": -8.2, "upper_mark_eV": -0.9}, "N 2p": {"electrons_per_atom": 3.4, "centre_eV": -4.89, "lower_mark_eV": -9.9, "upper_mark_eV": -0.9}}, "shares_within_0.3_eV_of_the_valence_band_top_percent": {"N 2p": 83, "C 2p": 10, "O 2p": 6, "the rest": 1}, "shares_within_0.3_eV_of_the_conduction_band_bottom_percent": {"N 2p": 48, "O 2p": 36, "C 2p": 12, "H 1s": 1, "the rest": 3}, "shares_of_the_highest_filled_state_percent": {"N 2p": 83, "C 2p": 10, "O 2p": 5, "the rest": 1}, "shares_of_the_lowest_empty_state_percent": {"N 2p": 49, "O 2p": 35, "C 2p": 12, "H 1s": 2, "the rest": 3}}, "ground_state": {"method": "r²SCAN+rVV10", "program": "our DFT code", "energy_above_hull_meV_per_atom": 306, "magnetic_order": "none"}, "notes_on_the_results": {"notes": ["What a shell has below the lowest energy that is counted, as in the 2s bands of N, O and F, is left out, so its count can be short. That limit may run through a band here, so the marks and centres of C 2p and H 1s may depend on it."]}, "run_times": {"this_property": ["Our DFT code, r²SCAN+rVV10 single point with density of states (78 atoms, 48 k-points, 384-point k-mesh for the density of states): 13 min on 16 vCPUs (Intel Xeon)."]}}